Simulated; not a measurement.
{"formula": "CaMgAu2Ga", "space_group": "I-4m2", "property": "optical response and colour of a metal", "method": {"name": "r²SCAN", "program": "dft", "known_error": "In our tests on 21 metals, its reflectance near 633 nm missed the measured one by 4 percentage points in the median, but by 19 to 28 in copper, TiN and AuAl₂, and in an earlier test by 38 in VN."}, "notes": ["The spectrum is that of independent particles, without local fields or spin–orbit coupling. The free electrons' damping isn't calculated, but taken as 0.1 eV. The transitions between bands are smeared by 0.1 eV, and their lifetimes, which would smooth peaks and dips, are left out.", "A reflectance is a flat surface's at normal incidence, and the colour is that of its mirror reflection in daylight. They and ε are means over polarisations. The film is free-standing and has that mean ε, and the sunlight is AM1.5G. The sphere is far smaller than the wavelength, and a value for a range is a mean over photon energy.", "r²SCAN puts the filled d bands of Au too high, so any transitions from them begin too low, in a true metal by some tenths of an eV.", "The lowest plasmon is taken as the first energy at which ε₁ rises through zero with an ε₂ under 2, or under 5 if that zero is sharp. The strongest peak of energy loss can lie far higher. Over 8 eV ε₁ often grazes zero, so the plasmon can be many eV wide, and another zero could have counted. Its energy hasn't been tested against measurement."], "values": {"unscreened_plasma_energy_of_free_electrons_eV": 5.92, "least_unscreened_plasma_energy_over_polarisations_eV": 5.7, "polarisation_of_plasmon_and_onset": "none, as they are those of the mean ε", "lowest_plasmon_eV": 10.06, "interband_onset_eV": null, "reflectance_percent": {"450 nm": 54, "550 nm": 78, "633 nm": 82, "650 nm": 81}, "permittivity_at_633_nm": {"ε1": -19, "ε2": 11}, "interband_ε2": {"0.5 eV": 103, "0.75 eV": 46, "1 eV": 28, "1.25 eV": 25, "1.5 eV": 23, "2 eV": 8.8, "3 eV": 6.1, "5 eV": 5.1}, "plasmonic_quality_−ε1/ε2_at_633_nm": 1.9, "colour_CIELAB": {"L*": 90, "a*": -1, "b*": 17, "C*": 17}, "sunlight_absorbed_by_an_opaque_piece_percent": 26, "daylight_through_a_10_nm_film_percent": 42, "width_of_hyperbolic_range_eV": 0.0, "absorption_of_a_small_sphere_in_water_um2_per_um3": {"400 to 700 nm": 29, "700 to 1350 nm": 3.7}, "mean_interband_ε2_from_800_to_2500_nm": 38}, "structure": {"cell": {"a": 4.155, "c": 12.208}, "sites": [["Ca", "2a", 0, 0, 0], ["Mg", "2c", 0, 0.5, 0.25], ["Au", "4e", 0, 0, 0.3878], ["Ga", "2d", 0, 0.5, 0.75]], "relaxed_in": "r²SCAN", "starting_structure": "a calculated one from the Alexandria database"}, "ground_state": {"method": "r²SCAN", "program": "dft", "energy_above_hull_meV_per_atom": 69, "magnetic_order": "none"}, "notes_on_the_results": {"notes": ["The free electrons' plasma energy is 5.92 eV (6.0 across c and 5.7 along c). With the transitions between bands, the lowest plasmon lies at 10.06 eV, where the mean ε₁ rises through zero and ε₂, with the free electrons' part, is 1.4. By axis, the lowest plasmons are: none under 8 eV (a zero at 4.51 eV is too damped) across c and 7.79 eV along c.", "Up to 8 eV, the mean ε₂ of the transitions between bands has local peaks of 119 at 0.4 eV and 6.3 at 2.9 eV. It is already over 1 at 0.3 eV, the lowest energy that is looked at, so no onset is given. A clear window, in which it stays under 1 just above the plasmon, is looked for only where the plasmon lies under 5 eV.", "At 633 nm, depending on the polarisation, it reflects 81% across c and 84% along c, a contrast of 3 points.", "The absorption of a small sphere of it in water has no strong, clear peak between 0.5 and 5 eV, but rises to 85 μm² per μm³ by 5 eV. The sphere's plasmon needs ε₁ near −3.5 and a small ε₂.", "From 4.52 eV to 4.74 eV, ε₁ is negative for one polarisation and positive for another, and that is the widest of several such stretches. But to count as hyperbolic it has to be larger in size than ε₂ in both, and no such range is 0.05 eV wide. Within that stretch it comes nearest at 4.64 eV, where ε is 0.26 + 4.9i across c and −2.3 + 4.4i along c."]}, "run_times": {"this_property": ["r²SCAN single point with independent-particle optics (5 atoms, 576 k-points, 74 bands, k·p interpolation between the k-points): 35 s on 4 vCPUs (AMD EPYC)."]}}